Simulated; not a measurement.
{"formula": "CrPaF6", "space_group": "I4/mmm", "property": "relaxed structure and formation energy", "method": {"name": "r²SCAN+U (U = 1 eV on Cr)", "program": "dft", "known_error": "On oxides and halides with a U in our tests, it missed measured formation enthalpies by 0.03 eV per atom and volumes by 1% on average."}, "notes": ["A learned potential took the relaxation's first steps, and DFT finished it. No distortion of lower symmetry was looked for, except any that an order of spins or orbitals brings, so the crystal may be unstable against one.", "The values with spin–orbit coupling rest on a further run, with no atom moved and the spins started along c. All the others leave it out. With Pa to Cm we haven't tested the coupling's effect on the formation energy against measurement, and it can differ much between functionals and between programs.", "The hull is built from a list of measured and predicted phases of these elements, in the same method. Most of those were relaxed by a learned potential and then loosely by DFT, which in a few left the potential's cell as it was.", "The energies of the metals with a U, and of O₂, F₂ and Cl₂, each have a shift that is fitted to measured formation enthalpies.", "In our tests on fluorides of Cr and Co, the method favoured the metal's higher valence by about 0.2 eV per metal atom, which bears on the energy above the hull.", "A label such as F1 counts that element's sites, in the structure's order.", "The formation energy is relative to Cr's fitted energy, tetragonal Pa and F₂'s fitted energy.", "Our list of phases has no other structure of this formula, so none was compared.", "Few compounds of Pa have been made, so a missing competing phase is likelier than usual.", "A partly filled 5f shell has several states in r²SCAN, and a calculation can end in one that is up to 0.1 eV per atom above the lowest, with another gap and another ranking of the magnetic orders.", "The moments on protactinium are the spins alone, without the orbital moment, which opposes the spin and is usually as large or larger. The real moments on protactinium, and their order, may be quite different, or they may vanish.", "Protactinium has no stable isotope, so this crystal is radioactive.", "With spin–orbit coupling a gap in r²SCAN+U is usually too narrow, so it needn't be nearer the real one than the gap without.", "r²SCAN+U can choose the wrong magnetic order, or give one to a crystal that really has none."], "caution": "Some of these results are doubtful; see the notes after them.", "values": {"formation_energy_eV_per_atom": -3.546, "energy_above_hull_meV_per_atom": 65, "band_gap_eV": 1.21, "gap_is_direct": true, "least_direct_gap_eV": 1.21, "density_g_per_cm3": 4.16, "volume_Å3_per_atom": 19.79, "magnetic_order": "ferromagnetic", "kind_of_order_is_decided_in_this_method": false, "net_moment_μB_per_formula_unit": 5.0, "formation_energy_with_spin_orbit_eV_per_atom": -3.544, "band_gap_with_spin_orbit_eV": 1.07, "dimensions_of_bonding": 3, "is_polar": false, "nearest_neighbours_Å": {"Cr–F": 1.97, "Pa–F": 2.19}, "neighbours": {"Cr": "6 F (2 at 1.97 and 4 at 2.15 Å) [CrF₆ octahedron]", "Pa": "6 F (4 at 2.19 and 2 at 2.24 Å) [PaF₆ octahedron]", "F1": "1 Cr at 1.97 Å and 1 Pa at 2.24 Å", "F2": "1 Cr at 2.15 Å and 1 Pa at 2.19 Å"}, "lowest_mixture_of_other_formulas": [{"formula": "PaF4", "space_group": "P2_1/c", "share_of_atoms": 0.625, "formation_energy_eV_per_atom": -4.155, "structure_is_by_analogy": true}, {"formula": "CrF3", "space_group": "R-3c", "share_of_atoms": 0.333, "formation_energy_eV_per_atom": -3.044, "structure_is_from": "the Materials Project"}, {"formula": "Cr", "share_of_atoms": 0.042}], "energy_above_that_mixture_meV_per_atom": 65}, "structure": {"cell": {"a": 6.131, "c": 8.424}, "sites": [["Cr", "2a", 0, 0, 0], ["Pa", "2b", 0, 0, 0.5], ["F", "4e", 0, 0, 0.234], ["F", "8h", 0.2478, 0.2478, 0]], "relaxed_in": "r²SCAN+U (U = 1 eV on Cr)", "before_relaxation": {"source": "a calculated one from the Alexandria database", "space_group": "I4/mmm", "cell": {"a": 6.196, "c": 8.524}, "sites": [["Cr", "2a", 0, 0, 0], ["Pa", "2b", 0, 0, 0.5], ["F", "4e", 0, 0, 0.2368], ["F", "8h", 0.2498, 0.2498, 0]]}}, "notes_on_the_results": {"notes": ["Another state ties with parallel spins, which are shown by convention.", "Through its 6 F, Cr shares corners with 6 Pa. Through its 6 F, Pa shares corners with 6 Cr.", "The relaxed crystal is itself among the listed phases, one from Alexandria.", "The lowest calculated mixture of competing phases rests on the fitted energy of Cr, with which that metal's compounds are usually off by 0.1 eV for each of its atoms, and seldom by over 0.3. Alloys and other metal-rich compounds of Cr are left out in r²SCAN+U, and one of them might lower the mixture.", "The magnetic order is undecided, since the lowest states are too close to rank with confidence.", "The gap depends on the order: in r²SCAN+U and on the same k-points, another state, with opposed spins and no net moment, has a gap that is 0.14 eV wider.", "Occupations of the d shells' natural orbitals, out of 1 for each spin, with U = 1 eV on Cr: Cr, majority 0.98 × 3, 0.95, 0.15 and minority 0.11, 0.08, 0.04 × 2, 0.03.", "The electrons with a U may settle in several states, and this is the lowest that a search found in this cell.", "The band gap is direct, at the zone-boundary point k = (0.5, 0, 0.5). Both edges of the gap belong to the majority spin. The valence bands are as high at the zone-boundary point k = (0, 0, 1), to within 0.01 eV. r²SCAN puts the filled 5f levels of protactinium too high and the empty ones too low, so the real gap may be much wider than r²SCAN's, as it was by 1.5 to 2 eV in our tests of three dioxides. Here k is in the reciprocal axes of the conventional cell."]}, "run_times": {"relaxation_and_ground_state": ["The learned potential PET-OMat, first guess at the structure, which DFT may not use (8 atoms): 10 s on 4 vCPUs (AMD EPYC).", "r²SCAN+U single point, 16 runs (spin-polarised): from 13 s (8 atoms, 75 k-points, light settings) to 70 s (16 atoms, 108 k-points) on 4 vCPUs (Intel Xeon), summing to 9.7 min.", "r²SCAN+U single point, 2 runs (32 atoms, 16 k-points, spin-polarised, light settings): 36 to 40 s each on 16 vCPUs (Intel Xeon).", "r²SCAN+U search for the lowest filling of the orbitals, 2 runs (8 atoms, 16 k-points, spin-polarised, light settings): 8 to 23 s each on 4 vCPUs (Intel Xeon).", "r²SCAN+U relaxation (8 atoms, 75 k-points, spin-polarised, 9 steps): 96 s on 4 vCPUs (Intel Xeon).", "r²SCAN+U single point with band energies, 4 runs (8 atoms, spin-polarised): from 29 s (75 k-points, bands at 15 k-points) to 49 s (6×6×6 k-mesh, bands at 60 k-points) on 4 vCPUs (Intel Xeon), summing to 2.5 min.", "r²SCAN+U+SOC single point with band energies (8 atoms, 75 k-points, bands at 15 k-points): 2.1 min on 4 vCPUs (Intel Xeon).", "r²SCAN+U+SOC single point with band energies (8 atoms, 75 k-points, with a search for the band edges over many further k-points): 72 s on 16 vCPUs (Intel Xeon).", "Together these used 1.8 vCPU-hours."]}}